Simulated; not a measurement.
{"formula": "SrMgP3O2N5", "space_group": "P2_1/c", "property": "point defect", "of": {"defect": "F on O's site", "site": ["O", "4e", 0.2788, 0.55, 0.4502]}, "method": {"name": "HSE06 supercell at one k-point, with the atoms held where r²SCAN left them after a search in PBEsol, and corrected for its size", "program": "VASP 6.6.1, with our DFT code for the band gap and the permittivities, and pydefect 0.10.1 for the correction"}, "notes": ["Charges from +1 to −1 were calculated, in a supercell of 96 atoms whose images lie 9.6 Å apart. There, at one mean-value k-point, away from Γ, VASP relaxed twelve defect structures with PBEsol, and then, with r²SCAN, the best at each charge that the defect held. A relaxation stops, often at its first step in the second functional, once it is predicted to gain under 4 meV more in the first or 8 meV in the second, and that gain is counted. One that runs out of steps may have up to 50 meV left. The size correction (after Kumagai and Oba) uses a static permittivity of 9.3 to 10.6 by axis. Of two sites it is on the one that is lowest at a charge of +1, by 0.20 eV in PBEsol. Its other charges were started only there, and on another site its levels may differ.", "Only the nearest neighbours are listed, so longer bonds may be left out.", "The remaining notes are on the crystal's structure and ground state.", "The gap in r²SCAN is typically 20 to 30% too narrow, by our tests."], "caution": "Some of these results are doubtful; see the notes after them.", "structure": {"cell": {"a": 6.942, "b": 6.622, "c": 13.954, "beta": 118.42}, "sites": [["Sr", "4e", 0.0188, 0.2457, 0.3935], ["Mg", "4e", 0.4797, 0.0065, 0.115], ["P", "4e", 0.2242, 0.2406, 0.7102], ["P", "4e", 0.2408, 0.7245, 0.9116], ["P", "4e", 0.4366, 0.5172, 0.1195], ["O", "4e", 0.2125, 0.0917, 0.1298], ["O", "4e", 0.2788, 0.55, 0.4502], ["N", "4e", 0.0142, 0.6997, 0.7992], ["N", "4e", 0.2295, 0.5822, 0.0029], ["N", "4e", 0.3243, 0.0239, 0.6971], ["N", "4e", 0.3911, 0.2046, 0.3381], ["N", "4e", 0.4478, 0.6889, 0.8898]], "relaxed_in": "r²SCAN", "starting_structure": "a calculated one from the Materials Project"}, "values": {"host_band_gap_eV": 5.62, "stable_charges": [1, -1], "transition_levels": [{"charges": "+1/-1", "above_valence_band_eV": 2.91, "below_conduction_band_eV": 2.7}]}, "ground_state": {"method": "r²SCAN", "program": "our DFT code", "energy_above_hull_meV_per_atom": 0, "magnetic_order": "none"}, "notes_on_the_results": {"notes": ["VASP then ran HSE06 on three of the defect's structures and on the perfect cell, with the atoms held. Those are the states that were stable in r²SCAN or might become so, and the hybrid hasn't tested any other charge. The valence-band top is the perfect cell's highest level, moved by r²SCAN's step from its k-point to the true top, and the gap of 5.6 eV is HSE06's by our DFT code.", "As the Fermi level rises through the gap, the defect's charge goes from +1 to −1. (+1/−1) lies 2.91 eV above the valence-band top and 2.70 eV below the conduction-band bottom. It takes more than one electron at once (negative U), and there the charge 0 lies 0.21 eV higher.", "Counting from the valence-band top, the study from r²SCAN's energies, in the same gap, has (+1/−1) at 2.90 eV.", "At a charge of +1, it has 1 P at 1.73 Å and 1 Mg at 2.23 Å, where O had 1 P at 1.57 Å and 1 Mg at 2.08 Å. At a charge of −1, it has 2 Mg at 1.93 to 1.99 Å and 1 Sr at 2.38 Å, where O had 1 P at 1.57 Å, 1 Mg at 2.08 Å and 1 Sr at 2.57 Å (of which 1 P is now 2.95 Å away), and lies 0.5 Å off the site, and one P atom has moved 0.9 Å away from the defect's site.", "HSE06 often makes so wide a gap too narrow, by a few tenths of an eV or, in the widest, by over 2 eV, so levels may lie further from one edge or both than is given, and one just inside the true gap may be missed."], "on_the_method": {"known_error": "Twenty donors' levels were 0.13 eV from measured ones on average, but the eight deeper than 0.1 eV were 0.3 off and the worst 1.2."}}, "run_times": {"this_property": ["Our DFT code, r²SCAN single point (48 atoms, 18 k-points): 12 s on 16 vCPUs (Intel Xeon).", "Our DFT code, HSE06 single point with band energies (48 atoms, 8 k-points, bands at 1 k-point): 92 s on 16 vCPUs (AMD EPYC).", "Our DFT code, r²SCAN single point with band energies (48 atoms, 36 k-points, bands at 4 k-points): 18 s on 16 vCPUs (Intel Xeon).", "Our DFT code, r²SCAN DFPT Γ-point phonons, permittivity and Born charges with their ground state (48 atoms, 18 k-points, further k-points of its own for the field's response): 2.3 min on 16 vCPUs (AMD EPYC).", "pydefect, finite-size charge corrections, 13 runs: 2 to 4 s each on 4 vCPUs (AMD EPYC), summing to 30 s.", "Its runs, timed or not, include those on the perfect crystal, and the semilocal search for the defect's structures."]}}